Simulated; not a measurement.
{"formula": "La4GaSn3", "space_group": "Pmm2", "property": "Mössbauer parameters", "of": {"nucleus": "119Sn"}, "method": {"name": "r²SCAN", "program": "dft", "known_error": "In our tests its isomer shifts missed 27 measured ones by 0.12 mm/s on average, and its splittings were typically a quarter off, and too large for tin(II)."}, "notes": ["The parameters are for atoms at rest. Velocities are for the γ ray of 23.87 keV. The splitting has the sign of eQVzz, for the excited level's tabulated quadrupole moment Q of −132 mb (Stone, IAEA, INDC(NDS)-0833, 2021). A site's number counts its element's sites in the structure's order.", "The hyperfine field rests on the calculated magnetic order, leaves out its orbital and dipolar parts, and isn't given as a value. At Sb in Pd₂MnSb it was 15% too large (Phys. Rev. C 13, OSTI 7362589).", "The isomer shift is against CaSnO₃ or SnO₂, from the density at the nucleus by a straight line that is fitted to the measured shifts of 27 sites. How well it ranks similar crystals hasn't been tested.", "Spin–orbit coupling is left out, which can move the gradients at and beside Sn. In our tests it moved some heavy elements' by next to nothing, and Bi's in Bi₂Se₃ by over half.", "The gradients are those of the magnetic state, whose order, uneven filling of the orbitals or slight distortion can give a site a gradient or an asymmetry that the structure's symmetry forbids.", "The remaining notes are on the crystal's structure and ground state.", "r²SCAN can give a metal moments that are too large, or that the real one lacks, and can choose the wrong order."], "values": {"sites": {"Sn1": {"isomer_shift_mm_per_s": 1.96, "quadrupole_splitting_mm_per_s": 1.25, "Vzz_1e21_V_per_m2": -15.1, "asymmetry": 0.06, "Vzz_axis": "along b", "contact_hyperfine_field_T": null}, "Sn2": {"isomer_shift_mm_per_s": 1.87, "quadrupole_splitting_mm_per_s": 0.97, "Vzz_1e21_V_per_m2": -10.8, "asymmetry": 0.73, "Vzz_axis": "along b", "contact_hyperfine_field_T": null}, "Sn3": {"isomer_shift_mm_per_s": 1.95, "quadrupole_splitting_mm_per_s": 1.22, "Vzz_1e21_V_per_m2": -14.6, "asymmetry": 0.18, "Vzz_axis": "along b", "contact_hyperfine_field_T": null}}, "mean_isomer_shift_mm_per_s": 1.93}, "structure": {"cell": {"a": 4.417, "b": 4.758, "c": 11.93}, "sites": [["La", "1a", 0, 0, 0], ["La", "1b", 0, 0.5, 0.488], ["La", "1c", 0.5, 0, 0.7121], ["La", "1d", 0.5, 0.5, 0.2173], ["Ga", "1a", 0, 0, 0.2751], ["Sn", "1b", 0, 0.5, 0.7688], ["Sn", "1c", 0.5, 0, 0.4249], ["Sn", "1d", 0.5, 0.5, 0.9377]], "relaxed_in": "r²SCAN", "starting_structure": "a calculated one from the Alexandria database"}, "ground_state": {"method": "r²SCAN", "program": "dft", "energy_above_hull_meV_per_atom": 33, "magnetic_order": "antiferromagnetic"}, "notes_on_the_results": {"notes": ["At Sn1 the calculation gives a contact hyperfine field of size 4.7 T.", "At Sn2 the calculation gives a contact hyperfine field of size 6.4 T.", "At Sn3 the calculation gives a contact hyperfine field of size 4.5 T.", "By Löwdin's projections, Sn1's valence shell holds 1.37 s and 2.93 p electrons, of which the p orbital along the axis of Vzz holds 1.11 electrons, and the two across it 0.91 each on average; Sn2's valence shell holds 1.31 s and 2.97 p electrons, of which the p orbital along the axis of Vzz holds 1.08 electrons, and the two across it 0.94 each on average; Sn3's valence shell holds 1.37 s and 2.94 p electrons, of which the p orbital along the axis of Vzz holds 1.11 electrons, and the two across it 0.91 each on average. These counts move charge from anions to cations, so they compare only between sites with like neighbours, and to about 0.03 electron. In our tests an imbalance of under 0.2 electron followed the gradient poorly. In a few test crystals an s electron was worth about +3.6 mm/s of shift, and a p electron −0.4."]}, "run_times": {"this_property": ["r²SCAN single point with electric field gradients, 2 runs (16 atoms, spin-polarised): 90 s (216 k-points) and 2.5 min (396 k-points) on 16 vCPUs (AMD EPYC).", "r²SCAN single point (16 atoms, 216 k-points, spin-polarised): 1.7 min on 16 vCPUs (AMD EPYC).", "Together these used 92 vCPU-minutes."]}}